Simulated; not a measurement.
{"formula": "CuAuSe2", "space_group": "C2/m", "property": "optical response and colour of a metal", "method": {"name": "r²SCAN+rVV10", "program": "dft", "known_error": "In our tests on 21 metals, its reflectance near 633 nm missed the measured one by 4 percentage points in the median, but by 19 to 28 in copper, TiN and AuAl₂, and in an earlier test by 38 in VN."}, "notes": ["The spectrum is that of independent particles, without local fields or spin–orbit coupling. The free electrons' damping isn't calculated, but taken as 0.1 eV. The transitions between bands are smeared by 0.1 eV, and their lifetimes, which would smooth peaks and dips, are left out.", "A reflectance is a flat surface's at normal incidence, and the colour is that of its mirror reflection in daylight. They and ε are means over polarisations. The film is free-standing and has that mean ε, and the sunlight is AM1.5G. The sphere is far smaller than the wavelength, and a value for a range is a mean over photon energy.", "The lowest plasmon is taken as the first energy at which ε₁ rises through zero with an ε₂ under 2, or under 5 if that zero is sharp. The strongest peak of energy loss can lie far higher. Over 8 eV ε₁ often grazes zero, so the plasmon can be many eV wide, and another zero could have counted. Its energy hasn't been tested against measurement."], "structure": {"cell": {"a": 7.837, "b": 3.558, "c": 6.188, "beta": 107.33}, "sites": [["Cu", "2a", 0, 0, 0], ["Au", "2d", 0, 0.5, 0.5], ["Se", "4i", 0.3388, 0, 0.782]], "relaxed_in": "r²SCAN+rVV10", "starting_structure": "a calculated one from the Alexandria database"}, "values": {"unscreened_plasma_energy_of_free_electrons_eV": 2.93, "least_unscreened_plasma_energy_over_polarisations_eV": 1.51, "polarisation_of_plasmon_and_onset": "in the direction in which the crystal conducts best", "lowest_plasmon_eV": 13.91, "interband_onset_eV": 0.65, "reflectance_percent": {"450 nm": 49, "550 nm": 57, "633 nm": 54, "650 nm": 53}, "permittivity_at_633_nm": {"ε1": 1.5, "ε2": 17}, "interband_ε2": {"0.5 eV": 0.07, "0.75 eV": 5.9, "1 eV": 29, "1.25 eV": 29, "1.5 eV": 18, "2 eV": 17, "3 eV": 3.6, "5 eV": 11}, "colour_CIELAB": {"L*": 79, "a*": -4, "b*": 7, "C*": 8}, "sunlight_absorbed_by_an_opaque_piece_percent": 50, "daylight_through_a_10_nm_film_percent": 35, "width_of_hyperbolic_range_eV": 0.6, "absorption_of_a_small_sphere_in_water_um2_per_um3": {"400 to 700 nm": 26, "700 to 1350 nm": 3.4}, "mean_interband_ε2_from_800_to_2500_nm": 18}, "ground_state": {"method": "r²SCAN+rVV10", "program": "dft", "energy_above_hull_meV_per_atom": 35, "magnetic_order": "none"}, "notes_on_the_results": {"notes": ["The free electrons' plasma energy is 2.93 eV (3.5 at 52° from c, 3.4 along b and 1.5 at 34° from a). The plasmon is given for light polarised in the direction in which the crystal conducts best. That polarisation's ε₁ first rises through zero at 0.59 eV, but with an ε₂ of 6.1 that is too damped to count as a plasmon. The lowest zero that is sharp, or has little loss, is the plasmon at 13.91 eV.", "Up to 8 eV, the mean ε₂ of the transitions between bands has local peaks of 33 at 1.1 eV and 11 at 4.8 eV. For light polarised in the direction in which the crystal conducts best, the ε₂ of the transitions between bands first reaches 1 at 0.65 eV. A clear window, in which it stays under 1 just above the plasmon, is looked for only where the plasmon lies under 5 eV.", "At 633 nm, by axis, ε is −12 + 15i along b, 3.0 + 24i at 32° from a and 14 + 12i at 15° from c. Depending on the polarisation, the reflectance runs from 36 to 69%, a contrast of 33 points.", "Between 0.5 and 5 eV, a small sphere of it in water absorbs with its most prominent peak at 2.79 eV, where its cross-section for each volume is 61 μm² per μm³ and ε is −3.2 + 2.0i for the polarisation that absorbs most. The sphere's plasmon needs ε₁ near −3.5 and a small ε₂.", "From 2.34 eV to 2.94 eV the crystal is hyperbolic: ε₁ is negative for one polarisation and positive for another, and in both larger in size than ε₂. The loss matters least at 2.64 eV, where ε is −4.9 + 2.6i along b and 7.1 + 3.8i at 28° from a. Its lower end is set by the positive ε₁, and just beyond it ε is 7.3 + 7.4i at 36° from a. Its upper end is set by the negative ε₁, and just beyond it ε is −1.6 + 1.6i along b.", "r²SCAN+rVV10 puts the filled d bands of Cu and Au too high, so any transitions from them begin too low, in a true metal by some tenths of an eV."]}, "run_times": {"this_property": ["r²SCAN+rVV10 single point with independent-particle optics (4 atoms, 720 k-points, 180-point k-mesh for the optics, 61 bands, k·p interpolation between the k-points): 42 s on 4 vCPUs (AMD EPYC)."]}}